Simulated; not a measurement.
{"formula": "AgFe3(SO4)2(OH)6", "space_group": "R-3m", "property": "a calculation that gave no result", "of": {"calculation": "magnetocrystalline anisotropy", "settings": {"functional": "r2SCAN", "self-consistent": false}}, "method": {"name": "magnetocrystalline anisotropy, for the crystal as relaxed in r²SCAN+U (U = 2.5 eV on Fe)", "program": "dft"}, "notes": ["The remaining notes are on the crystal's structure and ground state.", "In our tests on oxides, the gap in r²SCAN with a U missed measured ones by 0.5 eV on average, and was about as often too wide as too narrow.", "r²SCAN+U can choose the wrong magnetic order, or give one to a crystal that really has none."], "caution": "The crystal's structure or ground state is in some doubt; see the notes after the results.", "structure": {"cell": {"a": 7.374, "c": 16.433}, "sites": [["Ag", "3a", 0, 0, 0], ["Fe", "9d", 0.5, 0, 0.5], ["H", "18h", 0.1377, 0.8623, 0.5571], ["S", "6c", 0, 0, 0.3132], ["O", "6c", 0, 0, 0.4025], ["O", "18h", 0.1097, 0.8903, 0.7166], ["O", "18h", 0.1252, 0.8748, 0.1325]], "relaxed_in": "r²SCAN+U (U = 2.5 eV on Fe)", "starting_structure": "a measured one from the Crystallography Open Database"}, "ground_state": {"method": "r²SCAN+U", "program": "dft", "energy_above_hull_meV_per_atom": 0, "magnetic_order": "antiferromagnetic"}, "notes_on_the_results": {"notes": ["The anisotropy is not settled, since the spins' response to spin–orbit coupling comes out unstable. An unstable response may be the method's fault, or the calculated collinear order may be no minimum.", "The remaining notes are on the crystal's structure and ground state.", "A non-collinear magnetic order, of which none was calculated, is likely to be lower.", "In its magnetic order, a distortion shifts atoms by up to 0.06 Å, which is averaged out in the structure that is given."]}, "run_times": {"this_calculation": ["r²SCAN single point with force-theorem magnetic anisotropy, stopped by an error, 3 runs (52 atoms, 24 k-points, spin-polarised): 3.1 to 5.6 min each on 16 vCPUs (AMD EPYC), summing to 12 min."]}}